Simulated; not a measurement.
{"formula": "Tl2Cd2(SO4)3", "space_group": "P2_13", "property": "relaxed structure and ground state", "method": {"name": "r²SCAN+D3", "program": "dft", "in_general": "The crystal is relaxed with density functional theory in a plane-wave PAW code, using r²SCAN+D3, with spin. That is r²SCAN, a meta-GGA functional, with the D3(BJ) correction for dispersion forces. DFT starts from a learned potential's guess (PET-MAD or PET-OMat) where that lies near the starting structure, and from the starting structure too where the guess goes far. A few collinear magnetic orders are tried wherever a moment survives, and the relaxation keeps the starting symmetry unless such an order lowers it. All this is at 0 K, for perfectly ordered crystals, without zero-point energy, spin–orbit coupling or a Hubbard U. D3 adds an attraction between pairs of atoms, whose strength goes by their elements and their numbers of neighbours. It is used with Becke–Johnson damping and without its three-body term. D4 has one, but its pair terms differ too, since they depend on charges and have other fitted numbers. In the binding between layers, chains or molecules, that difference outweighed the triples in about half of 38 crystals that we compared. For some elements the pairs' strength can change abruptly with the number of neighbours, which put steps of up to 75 meV per atom in the energies of their measured crystals as we scaled the cells. Such steps turned up with Cr, Mn, Fe, Co, Ni, Ge, Mo, Tc, Ru, Pd, In, Sn, W, Re, Tl and Pb, though seldom with some of them.", "caveats": ["Spin–orbit coupling, which is left out, may narrow this gap. In our tests on 202 insulators with thallium, pooled over methods from PBE and r²SCAN to hybrids and G₀W₀, it took 0.15 eV off the gap in the median, and up to 1.0."]}, "notes": ["The dispersion term of r²SCAN+D3 can change abruptly with an atom's number of neighbours. As we scaled measured crystals' cells, this put steps of up to 6 meV per atom in the energies of some with Tl. We didn't check this crystal or its elements' references for such a step. One could make its cell and energy wrong."], "caution": "Some of these results are doubtful; see the notes after them.", "values": {"volume_Å3_per_atom": 14.8, "density_g_per_cm3": 5.44, "formation_energy_eV_per_atom": -1.513, "band_gap_eV": 5.0, "least_direct_gap_eV": 5.1, "magnetic_order": "none"}, "structure": {"cell": {"a": 10.4}, "sites": [["Tl", "4a", 0.0565, 0.0565, 0.0565], ["Tl", "4a", 0.8177, 0.8177, 0.8177], ["Cd", "4a", 0.335, 0.335, 0.335], ["Cd", "4a", 0.5872, 0.5872, 0.5872], ["S", "12b", 0.0154, 0.2242, 0.3773], ["O", "12b", 0.0138, 0.5904, 0.1638], ["O", "12b", 0.0025, 0.056, 0.7549], ["O", "12b", 0.0291, 0.8135, 0.2236], ["O", "12b", 0.0976, 0.8461, 0.738]], "relaxed_in": "r²SCAN+D3", "starting_structure": "a measured one from the Crystallography Open Database", "before_relaxation": {"space_group": "P2_13", "cell": {"a": 10.421}, "sites": [["Tl", "4a", 0.0518, 0.0518, 0.0518], ["Tl", "4a", 0.8175, 0.8175, 0.8175], ["Cd", "4a", 0.3322, 0.3322, 0.3322], ["Cd", "4a", 0.5896, 0.5896, 0.5896], ["S", "12b", 0.0141, 0.2222, 0.3758], ["O", "12b", 0.0001, 0.5958, 0.1732], ["O", "12b", 0.0121, 0.061, 0.741], ["O", "12b", 0.038, 0.8161, 0.218], ["O", "12b", 0.0981, 0.8553, 0.747]]}}, "measured": ["Measured at 295 K: a = 10.421 Å (Guelylah et al., Acta Crystallographica C, 1996; COD 2005699). The relaxed volume is 0.6% smaller. In the measured cell, the relaxed fractional coordinates put every atom within 0.19 Å of its measured place. One S atom's 4 nearest O in the measured crystal lie at a mean of 1.43 Å, and in the relaxed one the same atoms lie at a mean of 1.48 Å. Either the calculation or the measurement may be at fault, since published coordinates are often much less sure than the cell."], "notes_on_the_results": {"notes": ["Relaxed Tl₂Cd₂(SO₄)₃: space group P2_13, 76 atoms in the primitive cell, 14.80 Å³ per atom, 5.44 g/cm³", "Neighbours: Tl1 has 9 O (3 at 3.02, 3 at 3.08 and 3 at 3.19 Å) [3 more O at 3.63 Å]. Tl2 has 15 O at 3.04 to 3.39 Å. Cd1 and Cd2 have 6 O at 2.25 to 2.30 Å [CdO₆ octahedron, angles 81 to 98°]. S has 4 O (1 at 1.47, 1 at 1.48 and 2 at 1.49 Å). O1 and O3 have 1 S at 1.48 to 1.49 Å, 1 Cd at 2.27 to 2.30 Å (S–O–Cd 124 to 166°) and 2 Tl at 3.02 to 3.33 Å. O2 has 1 S at 1.49 Å, 1 Cd at 2.28 Å (S–O–Cd 143°) and 3 Tl (1 at 3.19, 1 at 3.20 and 1 at 3.39 Å). O4 has 1 S at 1.47 Å, 1 Cd at 2.25 Å (S–O–Cd 144°) and 1 Tl at 3.04 Å. The shortest Tl–S distance is 3.55 Å and Tl–Cd 3.95 Å.", "Formation energy: −1.513 eV per atom, from hcp Tl (space group P6_3/mmc), hcp Cd (space group P6_3/mmc), orthorhombic S₈ (space group Fddd) and O₂ molecules.", "D3's coefficients for Tl aren't steady in this crystal. As its lengths go from 85% to 102%, their change moves D3's energy by 18.0 meV per atom, by the program s-dftd3. In our tests of HSE06+D3, crystals in which it moved by over 8 meV per atom typically came out 2% larger in volume than in r²SCAN+rVV10, and others 3% smaller. So this cell and its energy may be false.", "Magnetism: no moments survive from a start with parallel spins.", "Band gap (r²SCAN+D3): 5.00 eV, indirect, from a point near k = (0.11, 0.11, 0.11) to R. The least direct gap is 5.10 eV, at a point near k = (0.44, 0.44, 0.44). Spin–orbit coupling, which is left out, may narrow this gap. In our tests on 202 insulators with thallium, pooled over methods from PBE and r²SCAN to hybrids and G₀W₀, it took 0.15 eV off the gap in the median, and up to 1.0. Here k is in the reciprocal axes of the conventional cell."], "on_the_method": {"caveats": ["D3's coefficients for Tl aren't steady in this crystal. As its lengths go from 85% to 102%, their change moves D3's energy by 18.0 meV per atom, by the program s-dftd3. In our tests of HSE06+D3, crystals in which it moved by over 8 meV per atom typically came out 2% larger in volume than in r²SCAN+rVV10, and others 3% smaller. So this cell and its energy may be false.", "D3's coefficients change steeply with this crystal's size, which may have given it a false cell, energy, modulus or magnetic order."]}}, "run_times": {"this_calculation": ["The learned potential PET-MAD, first guess at the structure, which DFT may not use (76 atoms): 19 s on 4 vCPUs (AMD EPYC).", "r²SCAN+D3 single point (76 atoms, 3×3×3 k-mesh, spin-polarised): 85 s on 16 vCPUs (AMD EPYC).", "r²SCAN+D3 relaxation, 2 runs (76 atoms): 57 s (32 k-points, 2 steps) and 4.2 min (3×3×3 k-mesh, 13 steps) on 16 vCPUs (AMD EPYC).", "r²SCAN+D3 single point with band energies, 2 runs (76 atoms, 3×3×3 k-mesh): 82 s (bands at 9 k-points) and 2.8 min (bands at 19 k-points) on 16 vCPUs.", "s-dftd3, D3 dispersion energies at several volumes (76 atoms): 1 s on 4 vCPUs (AMD EPYC).", "Together these used 2.9 vCPU-hours."]}}